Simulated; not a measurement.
{"formula": "ZnIrCl6", "space_group": "C2", "property": "Mössbauer parameters", "of": {"nucleus": "193Ir"}, "method": {"name": "r²SCAN+rVV10", "program": "dft", "known_error": "These runs use the DFT code's usual PAW data, as the ground state did."}, "notes": ["The hyperfine field rests on the calculated magnetic order, leaves out its orbital and dipolar parts, which can be as large, and isn't given as a value. It has hardly been tested at this nucleus, and may be several times off.", "Spin–orbit coupling is left out, which can move the gradients at and beside Ir. In our tests it moved some heavy elements' by next to nothing, and Bi's in Bi₂Se₃ by over half.", "The gradients are those of the magnetic state, whose order, uneven filling of the orbitals or slight distortion can give a site a gradient or an asymmetry that the structure's symmetry forbids.", "The gradient at Ir depends on how its open d shell is filled, which spin–orbit coupling, left out here, can change. In our tests on four salts of Fe with nearly degenerate d orbitals, the splittings were mostly 1.6 to 3 times too large.", "The remaining notes are on the crystal's structure and ground state.", "Without a U, r²SCAN+rVV10 can turn an insulating oxide or halide with moments into a metal.", "The magnetic orders were compared without spin–orbit coupling, which is strong on Ir, and can change which is lowest.", "r²SCAN+rVV10 can give a metal moments that are too large, or that the real one lacks, and can choose the wrong order."], "structure": {"cell": {"a": 6.066, "b": 10.506, "c": 5.975, "beta": 109.77}, "sites": [["Zn", "2a", 0, 0, 0], ["Ir", "2a", 0, 0.3322, 0], ["Cl", "4c", 0.2278, 0.1732, 0.2391], ["Cl", "4c", 0.2365, 0.3363, 0.766], ["Cl", "4c", 0.2414, 0.4871, 0.2375]], "relaxed_in": "r²SCAN+rVV10", "starting_structure": "a calculated one from the Open Quantum Materials Database"}, "values": {"sites": {"Ir": {"isomer_shift_mm_per_s": -1.12, "quadrupole_splitting_mm_per_s": 0.64, "Vzz_1e21_V_per_m2": 4.18, "asymmetry": 0.01, "Vzz_axis": "at 55° to its shortest bond (to Cl)", "contact_hyperfine_field_T": null}}}, "ground_state": {"method": "r²SCAN+rVV10", "program": "dft", "energy_above_hull_meV_per_atom": 0, "magnetic_order": "ferromagnetic"}, "notes_on_the_results": {"notes": ["The parameters are for atoms at rest. Velocities are for the γ ray of 73 keV. The splitting has the sign of eQVzz, for the ground level's tabulated quadrupole moment Q of +751 mb (Stone, IAEA, INDC(NDS)-0833, 2021).", "At Ir the calculation gives a contact hyperfine field of −16.2 T, counted as positive along the crystal's net spin moment.", "By Löwdin's projections in the DFT code, Ir's d orbitals hold 7.44 electrons, and dxy + dx²−y² − (dxz + dyz)/2 − dz² is +0.05, with z along the axis of Vzz. These counts move charge from anions to cations, so they compare only between sites with like neighbours, and to about 0.03 electron. A positive imbalance makes Vzz more positive, but uneven p orbitals, which aren't counted, often outweigh it.", "The isomer shift is against Ir metal, from the density at the nucleus by a straight line that is fitted to the measured shifts of 7 sites. So few sites make the known error itself unsure, and five of them are complex ions, which we calculated in salts of our own choice.", "The remaining notes are on the crystal's structure and ground state.", "We don't give the band gap with spin–orbit coupling, which is in doubt."]}, "run_times": {"this_property": ["r²SCAN+rVV10 single point with electric field gradients (8 atoms, 2,304 k-points, spin-polarised): 99 s on 16 vCPUs (Intel Xeon).", "r²SCAN+rVV10 single point with electric field gradients on a coarser k-mesh as a check (8 atoms, 972 k-points, spin-polarised): 56 s on 16 vCPUs (Intel Xeon).", "r²SCAN+rVV10 single point (8 atoms, 640 k-points, spin-polarised): 1.9 min on 16 vCPUs (Intel Xeon).", "Together these used 72 vCPU-minutes."]}}